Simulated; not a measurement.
{"formula": "MgGa2GeN4", "space_group": "I-42m", "property": "point defect", "of": {"defect": "C on N's site"}, "method": {"name": "r²SCAN supercell at one k-point, searched from several starting structures in PBEsol, corrected for its size, and set against HSE06's band edges", "program": "VASP 6.6.1, with our DFT code for the band edges and the permittivity, and pydefect 0.10.1 for the correction", "known_error": "Twenty-four acceptors' levels were 0.26 eV from measured ones on average, and mostly too deep; formation energies were 0.5 eV off for Schottky and Frenkel pairs, nearly all in halides, and a like calculation of neutral oxygen vacancies was 0.8 eV off."}, "notes": ["Charges from +1 to −1 were calculated, in a supercell of 80 atoms whose images lie 9.9 Å apart. There, at one mean-value k-point, away from Γ, VASP relaxed nine defect structures with PBEsol, and then, with r²SCAN, the best at each charge that the defect held. A relaxation stops, often at its first step in the second functional, once it is predicted to gain under 4 meV more in the first or 8 meV in the second, and that gain is counted. One that runs out of steps may have up to 50 meV left. The size correction (after Kumagai and Oba) uses a static permittivity of 9.1 to 9.7 by axis.", "N₂ is taken as no richer than at 1000 K and 1 bar, and all else is at 0 K.", "The remaining notes are on the crystal's structure and ground state.", "The gap in r²SCAN is typically 20 to 30% too narrow, by our tests."], "caution": "Some of these results are doubtful; see the notes after them.", "values": {"host_band_gap_eV": 3.43, "stable_charges": [1, 0, -1], "transition_levels": [{"charges": "+1/0", "above_valence_band_eV": 0.2, "below_conduction_band_eV": 3.22}, {"charges": "0/-1", "above_valence_band_eV": 1.81, "below_conduction_band_eV": 1.61}], "formation_energy_with_fermi_level_at_valence_band_top_eV": {"+1": 2.34, "0": 2.55, "-1": 4.36}, "formation_energy_with_fermi_level_in_mid_gap_eV": 2.55, "growth_for_these_energies": {"favours_the_defect": "most", "chemical_potentials_from_elements_at_0_K_eV": {"C": -0.08, "N": -1.05}, "in_equilibrium_with": ["the phases into which the crystal would decompose, in its place", "elemental Ge", "solid MgGeN₂ from the Materials Project", "solid Mg₃N₂ from the Materials Project", "solid MgCN₂ from the Materials Project"]}, "unpaired_electrons": {"+1": 0, "0": 1, "-1": 0}, "capture_of_a_carrier": {"charge_before": -1, "captures": "hole", "zero_phonon_line_eV": 1.81, "relaxation_energy_eV": 0.55, "mean_phonon_energy_meV": 61, "huang_rhys_factor": 9.0, "classical_barrier_to_nonradiative_capture_eV": 0.72, "emission_peak_if_radiative_eV": 1.26, "emission_width_at_300_K_eV": 0.47}}, "structure": {"cell": {"a": 4.574, "c": 8.815}, "sites": [["Mg", "2a", 0, 0, 0], ["Ga", "4d", 0, 0.5, 0.25], ["Ge", "2b", 0, 0, 0.5], ["N", "8i", 0.2319, 0.2319, 0.3742]], "relaxed_in": "r²SCAN", "starting_structure": "a calculated one from the Alexandria database"}, "ground_state": {"method": "r²SCAN", "program": "our DFT code", "energy_above_hull_meV_per_atom": 24, "magnetic_order": "none"}, "notes_on_the_results": {"notes": ["Aligned by the mean electrostatic potential, HSE06's valence-band top lies 0.57 eV below r²SCAN's, and its conduction-band bottom 0.24 eV above r²SCAN's, whose gap is 2.62 eV with the supercell's settings. Unless it is said below, a deep level stays put while those edges move, so its depth changes by that edge's shift.", "At a charge of −1, it has 1 Ge at 1.87 Å, 2 Ga at 1.93 Å and 1 Mg at 2.07 Å, where N had 1 Ge at 1.87 Å, 2 Ga at 1.96 Å and 1 Mg at 2.06 Å. At a charge of 0, with one unpaired electron and 57% of the atoms' spin on one C, it has 1 Ge at 1.91 Å, 2 Ga at 1.97 Å and 1 Mg at 2.19 Å, where N had 1 Ge at 1.87 Å, 2 Ga at 1.96 Å and 1 Mg at 2.06 Å. At a charge of +1, it has 1 Ge at 1.92 Å, 2 Ga at 1.98 Å and 1 Mg at 2.36 Å, where N had 1 Ge at 1.87 Å, 2 Ga at 1.96 Å and 1 Mg at 2.06 Å.", "These energies put the crystal 24 meV per atom above its competing phases of other formulas, which is within the functional's error, so it is taken as level with them, which narrows the chemical potentials' range or fixes them.", "At a charge of −1 the defect can capture a hole from the valence-band top, which frees 1.81 eV. The atoms then move, by 1.4 amu^½ Å in mass-weighted distance, and give 0.55 eV to phonons, so the emission peaks at 1.26 eV. Of that relaxation, 0.17 eV is the correction for the cell's size, mostly for the ions' polarisation beyond it. The motion and its forces are only those within the cell. By the forces that set off that motion, the phonons' mean energy is 61 meV, and so the Huang–Rhys factor is 9.0. That makes the band 0.43 eV wide at half its height in the cold, and 0.47 eV at 300 K. The two states' parabolas cross 0.72 eV up, which is the classical barrier to capture without light. Any error in HSE06's gap passes into these energies. Stiff modes rule the phonons' mean energy, so the Huang–Rhys factor is a lower bound. In our tests in GaN, this method's emission peaks were 0.15 to 0.9 eV too low.", "The level (+1/0) lies inside r²SCAN's own valence band, and would leave the gap if it moved with that edge to HSE06's. Only the nearest neighbours are listed, so longer bonds may be left out. HSE06 often makes so wide a gap too narrow, by a few tenths of an eV or, in the widest, by over 2 eV, so levels may lie further from one edge or both than is given, and one just inside the true gap may be missed. The edges' error also passes into the formation energies of charged states, and of those with a shallow or localised carrier."]}, "run_times": {"this_property": ["Our DFT code, r²SCAN single point (8 atoms, 5×5×5 k-mesh): 6 s on 4 vCPUs (AMD EPYC).", "Our DFT code, HSE06 single point with band energies (8 atoms, 5×5×5 k-mesh, bands at 1 k-point): 22 s on 16 vCPUs (AMD EPYC).", "Our DFT code, r²SCAN single point with band energies (8 atoms, 245 k-points, bands at 4 k-points): 7 s on 4 vCPUs (AMD EPYC).", "Our DFT code, r²SCAN DFPT Γ-point phonons, permittivity and Born charges with their ground state (8 atoms, 147 k-points, further k-points of its own for the field's response): 18 s on 16 vCPUs (AMD EPYC).", "pydefect, finite-size charge corrections, 9 runs: 2 to 3 s each on 4 vCPUs (AMD EPYC), summing to 24 s.", "Its runs, timed or not, include those on the perfect crystal, and any on an element, but not those behind its hull of competing phases."]}}